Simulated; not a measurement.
{"formula": "Cu2MnSiTe4", "space_group": "I-42m", "property": "altermagnetism and spin splitting", "method": {"name": "r²SCAN+rVV10", "program": "dft", "known_error": "Its classing of a given order agreed with a second analysis for all 137 antiferromagnets in our tests, so it is as sure as the calculated order and structure."}, "notes": ["These values belong to the calculated collinear order, which may well not be the real one, and another order would have others.", "In the calculated order, spins are opposed in half of the Mn–Mn pairs at 6.05 Å and in half at 7.26 Å. The real crystal's pattern can be another.", "The values leave out spin–orbit coupling.", "The remaining notes are on the crystal's structure and ground state.", "Without a U, the gap in r²SCAN+rVV10 of a compound with moments on an open d shell can be several times too narrow.", "With spin–orbit coupling a gap in r²SCAN+rVV10 is usually too narrow, so it needn't be nearer the real one than the gap without.", "r²SCAN+rVV10 can choose the wrong magnetic order, or give one to a crystal that really has none."], "structure": {"cell": {"a": 6.048, "c": 11.737}, "sites": [["Cu", "4d", 0, 0.5, 0.25], ["Mn", "2a", 0, 0, 0], ["Si", "2b", 0, 0, 0.5], ["Te", "8i", 0.2368, 0.2368, 0.3687]], "relaxed_in": "r²SCAN+rVV10", "starting_structure": "a calculated one from the Materials Project"}, "values": {"is_altermagnet": false, "largest_spin_moment_within_a_sphere_μB": 4.34}, "ground_state": {"method": "r²SCAN+rVV10", "program": "dft", "energy_above_hull_meV_per_atom": 23, "magnetic_order": "antiferromagnetic"}, "notes_on_the_results": {"notes": ["It isn't an altermagnet, since a translation takes one spin's atoms to the other's, which makes the two spins' bands the same at every k-point. None of the orders that were searched is one."]}}